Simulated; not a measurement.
{"title": "Electromigration: the electrons' wind on Nb as it jumps into a vacancy of NbSi2", "method": "Plane-wave PAW DFT, at 570 eV with a Fermi–Dirac smearing of 0.1 eV and no spin–orbit coupling, in a cell of 162 sites at the cold lattice. r²SCAN relaxed this named jump's ends, from shaken starts, and its path, by a nudged elastic band of five images that also tried three routes to the side, and searched its start and top for lower electronic states. Other routes through the crystal weren't searched here. On a spline through that band, and with no further relaxation, 17 images (half of them by symmetry) gave self-consistent Hamiltonians on 4×4×4 k-points, which the program projected on s, p and d orbitals on 2×2×2. The highest energy is that of a parabola through the top three. The wind is from our own script, and not from that program. It sets each Hamiltonian into the infinite crystal, solves for the scattered waves at the Fermi level (broadened by 0.06 eV) to all orders, fills them as a current would with one relaxation time for all, and sums their work on the atom and its yielding neighbours. Between images it interpolates the Hamiltonians by a cubic, and takes more points of that wherever the force peaks. PBEsol, RPBE and LAK take the same path, scaled to each one's own volume of the crystal, and start from the same spin state. This is a jump in the bulk, whereas atoms in a thin line mostly move along its boundaries and faces. LAK's energies aren't given.", "our tests": "From cells of 64 sites to ones of 108 or 125, r²SCAN's K changed by 1 to 11% for the own atoms of Al, Cu and Mo, by 9 µΩ·cm (over half of a value near zero) for Rh's, and by 40% for Ni in NiAl. From about 100 sites to twice as many, it changed by 7% for that jump and by 4% for one of Al in CuAl2. Twice as many images changed it by 2% or less for Mn in Cu and Nb in Al3Nb, by 3 and 12 µΩ·cm (17% and nearly all, of values near zero) for Ir in IrAl and Rh in RhSi, and by 6 to 48% for Co in Cu, Rh, Ir, W and Co2Si, whose electronic state seems to switch on the way. A band of 11 images changed it by at most 5% in five crooked jumps, and twice the broadening raised Mo's by 11%. On unrelaxed jumps in PBEsol, a rough second route through the program's own linear response gave the force at the top within about 15% in Cu and Al and 35% in Mo. The single relaxation time is untested, and matters most where electrons and holes nearly cancel.", "lab check": "This method missed its lab check. Against 14 firmly measured effective charges times resistivities, nearly all in noble or simple metals, the main method had the wrong sign in 1 (sodium, whose cold cell distorted), and erred by a factor of 1.7 on average, with a wrong sign counted as tenfold. Against 14 less certain ones it had the wrong sign in 4, and the factor was 3.3. In transition metals its sign was wrong in 3 of 4. Most measurements include the direct force, and laboratories differ severalfold. We found none for Ru, Mo, Rh, Ir, W or a compound.", "host": {"formula": "NbSi2", "structure": "C40", "space group": "P6_222 (180)", "a, b and c in r²SCAN, Å": [4.793, 4.793, 6.585]}, "jump": {"sites": "from the Nb site to another", "length, Å": 3.25, "in units of a, b and c": [0.5, 0.0, -0.33], "its path, in r²SCAN": "With its copies this jump leads through the whole crystal. The path bends 1.0 Å off the straight line."}, "result": {"about": "K is the current's work over the whole jump, divided by the jump's length, the charge e and the current density. It's negative where the atom is pushed along the electrons' flow, towards the anode, and K over the metal's resistivity is the wind's part of this jump's effective charge Z*. The field's direct force isn't in it. An element's measured Z* combines all the jumps that carry it through the crystal, and a solute's also has the flow of vacancies around it.", "the wind's coefficient K, in µΩ·cm, for a current along the jump": {"r²SCAN": -355, "PBEsol": -343, "RPBE": -358, "LAK": -369}, "K with the Fermi level 0.05 eV lower and higher, in r²SCAN": [-342, -356], "direction": "As calculated, with the current along the jump, the wind pushes it along the electrons' flow in each method, and their range is 7% of their mean. K's real sign may be the opposite, since this method often had the wrong sign against the few, uncertain measurements in transition metals.", "K for other currents, over the jump's length in their direction, in r²SCAN": {"along c": -488, "across c": -244}, "the size of its mean force at 10 MA/cm², in r²SCAN, eV/µm": 0.35, "the highest energy over the start, with no current, eV": {"r²SCAN": 4.75, "PBEsol": 4.82, "RPBE": 4.53}, "rates": {"about": "The common logarithm of (kT/h) exp(−E/kT), per second, for this jump once the vacancy is there, with the highest energy as E. The prefactor is assumed, so it may be a power of ten or two off. In our tests, larger cells changed such barriers by up to 7%, or by up to about 2.5 powers of ten at 105 °C.", "105 °C": {"r²SCAN": -50.4, "PBEsol": -51.3, "RPBE": -47.5}, "400 °C": {"r²SCAN": -22.4, "PBEsol": -22.9, "RPBE": -20.8}}}, "along the path, in r²SCAN": {"the atom's progress along the jump at each image, Å": [-0.03, 0.11, 0.26, 0.44, 0.67, 0.91, 1.17, 1.42, 1.65, 1.87, 2.09, 2.33, 2.58, 2.81, 3.0, 3.15, 3.28], "energy at each image, eV": [0.0, 0.31, 1.18, 2.54, 3.92, 4.6, 4.72, 4.74, 4.75, 4.74, 4.72, 4.6, 3.92, 2.54, 1.18, 0.31, 0.0], "K in each stretch between images, µΩ·cm": [-7, 52, 45, -81, -658, -816, -486, -353, -380, -550, -878, -661, -79, 44, 52, -7], "its nearest atoms in r²SCAN, Å": {"at the start": ["1 Si at 2.59", "1 Si at 2.60", "1 Si at 2.61", "1 Si at 2.63", "1 Si at 2.72", "4 Si at 2.73", "1 Si at 2.82"], "at the top": ["2 Si at 2.40", "2 Si at 2.57", "1 Si at 2.75", "1 Si at 2.76"]}, "the whole defect's resistivity, µΩ·cm per at.%": {"by our script, with Ziman's formula, along the jump": {"at the start": 68.6, "at the middle image": 112.0}, "at the start, as a mean over directions": {"by that formula": 77.5, "by the program's own solver, in r²SCAN": 75.3}}}, "series": ["The electrons' wind on the host atoms in conductors for wiring"], "structures, in r²SCAN": {"crystal": {"primitive vectors, Å": [[4.7934, 0.0, 0.0], [-2.3967, 4.1512, 0.0], [0.0, 0.0, 6.585]], "atoms, Å": ["Nb -1.1984 2.0756 1.0975", "Nb 1.1984 2.0756 5.4875", "Nb 2.3967 0 3.2925", "Si 2.3967 2.8337 3.2925", "Si -1.2557 3.4925 5.4875", "Si 1.2557 3.4925 1.0975", "Si 0 1.3176 3.2925", "Si 3.6524 0.6588 5.4875", "Si 1.141 0.6588 1.0975"], "supercell, in primitive vectors": [[0, 0, 2], [3, 0, 0], [0, 3, 0]]}, "the jump's two sites, Å": [[-1.1984, 2.0756, 1.0975], [1.1984, 2.0756, -1.0975]], "the atom and its nearest at the start, from its first site": ["Nb -0.013 0.007 0.026", "Si -1.198 0.761 2.202", "Si 1.211 -0.765 2.185", "Si 0.128 -1.382 -2.18", "Si -0.044 1.41 -2.195", "Si -0.053 2.725 -0.006", "Si -2.344 1.42 -0.004", "Si 2.397 1.28 -0.075", "Si 2.397 -1.279 -0.073", "Si 0.051 -2.727 0.005", "Si -2.449 -1.415 -0.001", "Nb 1.2 2.076 2.194", "Nb -1.199 -2.073 2.2", "Nb -2.399 0.003 -2.198", "Si -1.2 3.395 2.191", "Si 2.334 -2.655 -2.211", "Si 1.207 -3.38 2.192", "Si -2.328 2.728 -2.195"], "the atom and its nearest at the top, from its first site": ["Nb 1.183 0.955 -1.099", "Si -0.547 1.625 -2.615", "Si 2.933 1.613 0.402", "Si -0.151 2.793 0.102", "Si 2.546 2.782 -2.293", "Si 0.047 -1.305 -2.171", "Si 2.352 -1.3 -0.026", "Nb 1.194 2.062 -4.409", "Nb 1.203 2.062 2.212", "Nb 0.014 4.131 -2.178", "Nb 2.382 4.129 -0.016", "Si 1.286 -0.655 -4.292", "Si 1.111 -0.655 2.096", "Si -2.323 1.381 -0.009", "Si 4.723 1.378 -2.187", "Nb -2.425 0.001 -2.21", "Nb 4.826 0 0.017", "Si 0.041 -2.688 0.036", "Si 2.353 -2.684 -2.231", "Si -1.12 0.626 2.15", "Si 3.518 0.627 -4.343"]}, "run_times": ["r²SCAN relaxation of the perfect crystal (9 atoms): 15 s on 8 vCPUs (AMD EPYC).", "r²SCAN relaxations and nudged elastic band in the DFT code, in which at least one calculation stopped for want of memory (161 atoms): 7,817 s on 16 vCPUs (AMD EPYC).", "r²SCAN relaxations and nudged elastic band in the DFT code (161 atoms): 329 s on one H100.", "r²SCAN single points along a jump, with their models in local orbitals, in the DFT code (161 atoms): 6,191 s on 32 vCPUs (Intel Xeon).", "PBEsol stresses of the perfect crystal, for its volume, in the DFT code (9 atoms): 25 s on 8 vCPUs (AMD EPYC).", "PBEsol single points along a jump, with their models in local orbitals, in the DFT code (161 atoms): 11,776 s on 32 vCPUs (Intel Xeon).", "RPBE stresses of the perfect crystal, for its volume, in the DFT code (9 atoms): 24 s on 8 vCPUs (AMD EPYC).", "RPBE single points along a jump, with their models in local orbitals, in the DFT code (161 atoms): 6,152 s on 32 vCPUs (Intel Xeon).", "LAK stresses of the perfect crystal, for its volume, in the DFT code (9 atoms): 34 s on 8 vCPUs (AMD EPYC).", "LAK single points along a jump, with their models in local orbitals, in the DFT code (161 atoms): 14,491 s on 32 vCPUs (Intel Xeon).", "r²SCAN residual resistivity in the DFT code (161 atoms): 611 s on 16 vCPUs (AMD EPYC)."]}